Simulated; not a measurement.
{"formula": "C4H6DyFO6", "space_group": "C2/m", "property": "surface energy and band edges", "of": {"face": "(0 0 1)", "termination": "2 H, with O at 0.34 Å and 2 O at 1.91 Å beneath it as cut"}, "method": {"name": "r²SCAN+rVV10 on a slab, with HSE06 for the band edges that are marked so", "program": "our DFT code", "known_error": "In our tests on ten faces, ionisation energies were on average 0.4 eV off in HSE06 and 0.8 in r²SCAN, and up to 1.1 and 1.7 too low (MgO), and seven faces' affinities 0.3 and 0.4 eV off on average, and up to 0.9 and 1.2; the surface energy is untested."}, "notes": ["The band edges are the crystal's own, and leave out the face's states in the gap.", "Layers, chains or molecules can stay where the learned potential left them, with forces under the limit, so the outer atoms' moves are unsure.", "The cut isn't flat, but goes round some atoms.", "The cut breaks only hydrogen bonds, 9.1 H···O (1.89 Å) per nm², for the two new faces together.", "The band edges leave out the 4f levels of Dy, which may really lie in the gap and set the ionisation energy or the affinity.", "The slab is bare and stoichiometric. A learned potential (PET-OMat) chose its cut and starting positions, from which r²SCAN+rVV10 relaxed it, with its middle held. A reconstruction may have been missed.", "The remaining notes are on the crystal's structure and ground state.", "Dy is calculated as trivalent, with its 4f electrons held in the core, so their moment and levels are left out. Its PAW file is pslibrary's, regenerated with an added f projector that was set by agreement with VASP.", "The gap in r²SCAN+rVV10 is usually too narrow, but the 4f levels that are left out, above all Pr's and Tb's, can really lie inside a wide gap, and make the real one narrower still."], "structure": {"cell": {"a": 9.018, "b": 9.714, "c": 8.809, "beta": 119.22}, "sites": [["Dy", "4i", 0.1003, 0, 0.2358], ["H", "8j", 0.0504, 0.3906, 0.242], ["H", "8j", 0.1223, 0.3359, 0.9596], ["H", "8j", 0.1698, 0.078, 0.5835], ["C", "8j", 0.0872, 0.3752, 0.8301], ["C", "8j", 0.1324, 0.2707, 0.7319], ["O", "4i", 0.2067, 0, 0.5399], ["O", "4i", 0.3257, 0, 0.1594], ["O", "8j", 0.079, 0.1492, 0.7211], ["O", "8j", 0.2206, 0.3088, 0.6652], ["F", "4g", 0, 0.1312, 0]], "relaxed_in": "r²SCAN+rVV10", "starting_structure": "a measured one from the Crystallography Open Database", "slab": {"atoms": 108, "thickness_A": 23.1, "surface_cell": {"a": 6.63, "b": 6.63, "gamma": 94.3}}}, "values": {"surface_energy_J_per_m2": 0.33, "cleavage_energy_meV_per_A2": 41.1, "ionisation_energy_eV": 6.95, "electron_affinity_eV": 1.68, "ionisation_energy_hse06_eV": 7.81, "electron_affinity_hse06_eV": 1.21, "gap_at_face_eV": 5.13, "filled_surface_states_above_valence_top_eV": 0.14, "tensile_surface_stress_averaged_over_directions_N_per_m": 0.5, "outer_atoms_move_out_from_slab_middle_A": {"H": -0.23}}, "ground_state": {"method": "r²SCAN+rVV10", "program": "our DFT code", "energy_above_hull_meV_per_atom": 127, "magnetic_order_without_4f_moments": "none"}, "notes_on_the_results": {"notes": ["Another cut of this face gives 0.41 J/m².", "The remaining notes are on the crystal's structure and ground state.", "Its volume ends 6% smaller than in the measured structure from which it began. The calculation leaves out thermal and zero-point expansion."]}, "run_times": {"this_property": ["The learned potential PET-OMat, first guess at the structure, which DFT may not use (36 atoms): 16 s on 4 vCPUs (AMD EPYC).", "The learned potential PET-OMat, screening and relaxations of candidate slabs, 4 runs: from 5.5 min (at most 128 atoms, 1 face) to 24 min (at most 128 atoms, 10 faces) on 16 vCPUs (AMD EPYC), summing to 46 min.", "Our DFT code, r²SCAN+rVV10 relaxation in a fixed cell, 12 runs (cell with vacuum): from 35 s (72 atoms, 9 k-points, 9 steps) to 68 s (108 atoms, 6 k-points, 13 steps) on 16 vCPUs (AMD EPYC), summing to 9.7 min.", "Our DFT code, r²SCAN+rVV10 single point, 19 runs: from 5 s (36 atoms, 48 k-points) to 40 s (108 atoms, 16 k-points, cell with vacuum) on 16 vCPUs (AMD EPYC), summing to 7.0 min.", "Our DFT code, r²SCAN+rVV10 single point (36 atoms, 4×4×4 k-mesh): 8 s on 16 vCPUs (AMD EPYC).", "Our DFT code, r²SCAN+rVV10 single point with band energies, 7 runs: from 6 s (36 atoms, 30 k-points, bands at 1 k-point) to 63 s (108 atoms, 12 k-points, bands at 17 k-points, cell with vacuum) on 16 vCPUs (AMD EPYC), summing to 5.4 min.", "Our DFT code, r²SCAN+rVV10 single point with band energies (36 atoms, 18 k-points, bands at 1 k-point): 14 s on 4 vCPUs (AMD EPYC).", "Our DFT code, HSE06 single point with band energies (36 atoms, 18 k-points, bands at 2 k-points): 70 s on 16 vCPUs (AMD EPYC).", "Our DFT code, HSE06 single point, 5 runs (72 atoms, 4 k-points, cell with vacuum): 8.3 to 13 min each on 16 vCPUs (AMD EPYC), summing to 54 min.", "Together these used 33 vCPU-hours.", "These runs were for 6 cuts of its faces together."]}}